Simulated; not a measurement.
{"formula": "Sn2O(CN2)", "space_group": "Pccn", "property": "point defect", "of": {"defect": "Sn on N's site"}, "method": {"name": "r²SCAN supercell at one k-point, searched from several starting structures in PBEsol, relaxed in VASP, given its energies by single points in our DFT code, corrected for its size, and set against HSE06's band edges", "program": "VASP 6.6.1 for the supercells' structures, with our DFT code for their energies, our DFT code for the band edges and the permittivity, and pydefect 0.10.1 for the correction", "known_error": "This sort of defect wasn't checked systematically, but donors' levels deeper than 0.1 eV were 0.4 eV from measured ones on average, and anion vacancies' 0.6 eV; formation energies were 0.5 eV off for Schottky and Frenkel pairs, nearly all in halides, and a like calculation of neutral oxygen vacancies was 0.8 eV off. All those tests but the oxygen vacancies' had VASP's energies for the supercells, and not our DFT code's. The cells weren't relaxed again in our DFT code, which would usually change the energies only slightly. A capture's relaxation and emission peak are more sensitive to that."}, "notes": ["Charges from +3 to −1 were calculated, in a supercell of 96 atoms whose images lie 11.1 Å apart. There, at one mean-value k-point, away from Γ, VASP relaxed 15 defect structures with PBEsol, and then, with r²SCAN, the best at each charge that the defect held. A relaxation stops, often at its first step in the second functional, once it is predicted to gain under 4 meV more in the first or 8 meV in the second, and that gain is counted. One that runs out of steps may have up to 50 meV left. The size correction (after Kumagai and Oba) uses a static permittivity of 12 to 69 by axis.", "The remaining notes are on the crystal's structure and ground state.", "The gap in r²SCAN is typically 20 to 30% too narrow, by our tests."], "caution": "Some of these results are doubtful; see the notes after them.", "values": {"host_band_gap_eV": 2.0, "stable_charges": [3, 1, 0, -1], "transition_levels": [{"charges": "+3/+1", "above_valence_band_eV": null, "below_conduction_band_eV": null}, {"charges": "+1/0", "above_valence_band_eV": 1.11, "below_conduction_band_eV": 0.89}, {"charges": "0/-1", "above_valence_band_eV": 1.12, "below_conduction_band_eV": 0.87}], "formation_energy_with_fermi_level_at_valence_band_top_eV": {"+3": null, "+2": 2.28, "+1": 2.67, "0": 3.78, "-1": 4.91}, "formation_energy_with_fermi_level_in_mid_gap_eV": 3.67, "growth_for_these_energies": {"chemical_potentials_from_elements_at_0_K_eV": {"Sn": 0.0, "N": 0.0}, "in_equilibrium_with": ["the phases into which the crystal would decompose, in its place", "elemental Sn"]}, "unpaired_electrons": {"+3": null, "+1": 0, "0": 1, "-1": 0}, "capture_of_a_carrier": {"charge_before": -1, "captures": "hole", "zero_phonon_line_eV": 1.12, "relaxation_energy_eV": 0.4, "mean_phonon_energy_meV": 55, "huang_rhys_factor": null, "classical_barrier_to_nonradiative_capture_eV": 0.33, "emission_peak_if_radiative_eV": 0.72, "emission_width_at_300_K_eV": 0.39}}, "structure": {"cell": {"a": 5.46, "b": 13.506, "c": 5.561}, "sites": [["Sn", "8e", 0.0476, 0.1505, 0.4651], ["C", "4a", 0, 0, 0], ["O", "4c", 0.25, 0.25, 0.2504], ["N", "8e", 0.1231, 0.0665, 0.0874]], "relaxed_in": "r²SCAN", "starting_structure": "a calculated one from the Materials Cloud three-dimensional crystals database, as copied in the data set Massive Atomic Diversity"}, "ground_state": {"method": "r²SCAN", "program": "our DFT code", "energy_above_hull_meV_per_atom": 78, "magnetic_order": "none"}, "notes_on_the_results": {"notes": ["Aligned by the mean electrostatic potential, HSE06's valence-band top lies 0.24 eV below r²SCAN's, and its conduction-band bottom 0.19 eV above r²SCAN's, whose gap is 1.56 eV with the supercell's settings. These values leave out spin–orbit coupling, which hardly changes the ground state's gap. Unless it is said below, a deep level stays put while those edges move, so its depth changes by that edge's shift.", "The formation energies and levels are from single points in our DFT code with r²SCAN, at the same k-point, on the structures that VASP relaxed: the perfect cell's and the defect's at charges of +3, +2, +1, 0 and −1. The elements' energies are our DFT code's too, as the chemical potentials are. The structures, the spins, the orbitals that decide which states count and the relaxation that follows a capture are VASP's. So are r²SCAN's own gap and band edges above.", "At a charge of −1, it has 2 C at 2.15 to 2.90 Å and 2 Sn at 2.86 to 2.98 Å, where N had 1 C at 1.22 Å and 2 Sn at 2.23 to 2.42 Å, and lies 1.0 Å off the site, and one Sn atom has moved 0.8 Å away from the defect's site. At a charge of 0, with one unpaired electron and 35% of the atoms' spin on one Sn, it has 2 C at 2.22 to 2.85 Å, 1 N at 2.69 Å and 2 Sn at 2.91 to 2.97 Å, where N had 1 C at 1.22 Å and 2 Sn at 2.23 to 2.42 Å, and lies 0.9 Å off the site, and one Sn atom has moved 0.9 Å away from the defect's site. At a charge of +1, it has 1 O at 2.30 Å, 1 C at 2.40 Å and 1 N at 2.50 Å, where N had 1 C at 1.22 Å, and lies 1.0 Å off the site, and one Sn atom has moved 1.1 Å away from the defect's site. At a charge of +3, it has 1 N at 2.15 Å and 1 C at 2.24 Å, where N had 1 C at 1.22 Å, and lies 1.3 Å off the site, and one Sn atom has moved 1.4 Å away from the defect's site.", "By these energies the crystal can't form from N₂ and O₂ at 1000 K and 1 bar (−1.03 eV for N and −1.10 eV for O), so, of the growths that its competing phases allow, the one that needs the least of those gases is taken, whether or not it is the best. These energies put the crystal 73 meV per atom above its competing phases of other formulas, so it is taken as level with them, which narrows the chemical potentials' range or fixes them.", "At a charge of −1 the defect can capture a hole from the valence-band top, which frees 1.12 eV. The atoms then move, by 5.0 amu^½ Å in mass-weighted distance, and give 0.40 eV to phonons, so the emission peaks at 0.72 eV. Of that relaxation, 0.20 eV is the correction for the cell's size, mostly for the ions' polarisation beyond it. The motion and its forces are only those within the cell. By the forces that set off that motion, the phonons' mean energy is 55 meV, and so the Huang–Rhys factor is 7.2. That makes the band 0.35 eV wide at half its height in the cold, and 0.39 eV at 300 K. The two states' parabolas cross 0.33 eV up, which is the classical barrier to capture without light. Any error in HSE06's gap passes into these energies. Stiff modes rule the phonons' mean energy, and far softer ones the atoms' motion, so that Huang–Rhys factor can't be trusted. In our tests in GaN, this method's emission peaks were 0.15 to 0.9 eV too low.", "No growth is in equilibrium with so unstable a crystal. Its own atoms' chemical potentials are on average 0.07 eV higher than those that are used, and one element's may be many times that, which would shift the formation energies, but not the levels. The supercell's shape and volume were held, and the strain around this Sn reaches its images, so the formation energies may be too high or too low.", "The charge 0 is stable by only 0.01 eV, which is within this method's error, so it may not be stable at all. Only the nearest neighbours are listed, so longer bonds may be left out.", "With two or more holes, this defect may have a lower structure than the search found, since the atoms around it can then bond or move in more ways than were tried. So the values that this is likeliest to change aren't given, and the others are for the structures that were found."]}, "run_times": {"this_property": ["Our DFT code, r²SCAN single point (24 atoms, 24 k-points): 17 s on 4 vCPUs (AMD EPYC).", "Our DFT code, HSE06 single point with band energies (24 atoms, 24 k-points, bands at 3 k-points): 3.6 min on 16 vCPUs (AMD EPYC).", "Our DFT code, r²SCAN single point with band energies (24 atoms, 64 k-points, bands at 4 k-points): 27 s on 4 vCPUs (AMD EPYC).", "Our DFT code, r²SCAN DFPT Γ-point phonons, permittivity and Born charges with their ground state (24 atoms, 40 k-points, further k-points of its own for the field's response): 1.8 min on 16 vCPUs (AMD EPYC).", "Our DFT code, r²SCAN DFPT Γ-point phonons with their ground state (24 atoms, 168 k-points): 3.5 min on 16 vCPUs (AMD EPYC).", "pydefect, finite-size charge corrections, 19 runs: 2 to 4 s each on 4 vCPUs, summing to 46 s.", "Our DFT code, r²SCAN single point, 6 runs (96 atoms, 1 k-point): from 33 s (charged cell) to 2.2 min (spin-polarised) on 4 vCPUs (Intel Xeon), summing to 7.4 min.", "Its runs, timed or not, include those on the perfect crystal, and any on an element, but not those behind its hull of competing phases."]}}